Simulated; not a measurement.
{"formula": "ZrAgAl", "space_group": "Imma", "property": "a calculation that gave no result", "of": {"calculation": "magnetocrystalline anisotropy", "settings": {"functional": "r2SCAN", "self-consistent": false}}, "method": {"name": "magnetocrystalline anisotropy, for the crystal as relaxed in r²SCAN", "program": "dft"}, "notes": ["The remaining notes are on the crystal's structure and ground state.", "r²SCAN can give a metal moments that are too large, or that the real one lacks, and can choose the wrong order."], "structure": {"cell": {"a": 5.412, "b": 5.415, "c": 7.485}, "sites": [["Zr", "4e", 0, 0.25, 0.6299], ["Ag", "4c", 0.25, 0.25, 0.25], ["Al", "4a", 0, 0, 0]], "relaxed_in": "r²SCAN", "starting_structure": "a calculated one from the Alexandria database"}, "ground_state": {"method": "r²SCAN", "program": "dft", "energy_above_hull_meV_per_atom": 30, "magnetic_order": "ferromagnetic"}, "notes_on_the_results": {"notes": ["The anisotropy is not settled, since the spins' response to spin–orbit coupling could not be solved."]}, "run_times": {"this_calculation": ["r²SCAN single point with force-theorem magnetic anisotropy, stopped by an error (6 atoms, 7×7×7 k-mesh, spin-polarised): 23 s on 16 vCPUs (Intel Xeon)."]}}